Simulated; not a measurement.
{"formula": "Sr3GeS4", "space_group": "Pmn2_1", "property": "dielectric response", "method": {"name": "r²SCAN perturbation theory for the field, and r²SCAN+rVV10 finite displacements for the vibrations, at 0 K", "program": "dft", "known_error": "In our tests against measurements, in r²SCAN, electronic permittivities of main-group and closed-shell compounds were typically 4% too high (65 crystals)."}, "notes": ["The indices and the reflectance, at normal incidence, hold well below the gap and above the vibrations, and the polarisability is by Clausius and Mossotti's relation. A single permittivity is a mean over directions, and the single index and the reflectance follow from the mean electronic permittivity. The principal indices are listed lowest first, and the birefringence is their spread.", "Tensors have x along a and y in the plane of a and b, and a Born tensor is that of the atom at its site's listed position, with a row for each direction of the field. An element's sites are numbered in the structure's order.", "The listed frequencies are harmonic, at Γ and transverse, with each degenerate set given once. Stability away from Γ wasn't calculated.", "The remaining notes are on the crystal's structure and ground state.", "The gap in r²SCAN+rVV10 is typically 20 to 30% too narrow, by our tests."], "caution": "Some of these results are doubtful; see the notes after them.", "values": {"static_permittivity": null, "electronic_permittivity": 5.21, "ionic_permittivity": null, "refractive_index": 2.28, "principal_refractive_indices": [2.251, 2.255, 2.338], "birefringence": 0.087, "reflectance_below_the_gap": 0.153, "electronic_polarisability_Å3_per_formula_unit": 29.4, "static_permittivity_tensor": null, "electronic_permittivity_tensor": [[5.47, 0, 0], [0, 5.07, 0], [0, 0, 5.09]], "born_charges_e": [{"site": "Sr1", "mean": 2.49, "tensor": [[2.68, 0, 0], [0, 2.39, -0.07], [0, -0.08, 2.4]]}, {"site": "Sr2", "mean": 2.34, "tensor": [[2.17, 0.04, 0.07], [0.21, 2.42, 0.01], [0.32, 0, 2.42]]}, {"site": "Ge", "mean": 2.43, "tensor": [[3.19, 0, 0], [0, 2.01, 0.48], [0, 0.47, 2.09]]}, {"site": "S1", "mean": -2.26, "tensor": [[-1.96, 0, 0], [0, -2.97, -0.13], [0, -0.25, -1.85]]}, {"site": "S2", "mean": -2.27, "tensor": [[-1.96, 0, 0], [0, -1.84, -0.24], [0, -0.12, -3.03]]}, {"site": "S3", "mean": -2.53, "tensor": [[-3.15, 0.02, -0.05], [0.14, -2.22, -0.01], [-0.29, -0.01, -2.23]]}], "infrared_active_frequencies_cm-1": [15, 58, 59, 59, 76, 78, 82, 82, 104, 105, 113, 122, 123, 130, 133, 133, 164, 175, 204, 205, 207, 211, 211, 216, 224, 225, 228, 230, 237, 238, 239, 239, 241, 271, 271], "permittivity_that_each_adds": null, "other_optical_frequencies_cm-1": [17, 53, 79, 95, 115, 164, 207, 218, 229, 256], "highest_polar_longitudinal_frequency_cm-1": 313}, "structure": {"cell": {"a": 11.847, "b": 5.963, "c": 5.966}, "sites": [["Sr", "2a", 0, 0.2444, 0], ["Sr", "4b", 0.2499, 0.249, 0.4967], ["Ge", "2a", 0, 0.7767, 0.4672], ["S", "2a", 0, 0.1764, 0.4975], ["S", "2a", 0, 0.7471, 0.068], ["S", "4b", 0.2487, 0.7496, 0.4949]], "relaxed_in": "r²SCAN+rVV10", "starting_structure": "a calculated one from the Alexandria database"}, "ground_state": {"method": "r²SCAN+rVV10", "program": "dft", "energy_above_hull_meV_per_atom": 56, "magnetic_order": "none"}, "notes_on_the_results": {"notes": ["The static permittivity is too unsure to count as a result. A polar vibration, at 15 cm⁻¹, is too near zero to tell whether the crystal would distort, since for such a vibration a real frequency under 20 cm⁻¹ can't be told from an imaginary one. As calculated, the static permittivity would be 360 along a, 10.6 along b and 10.9 along c, with a mean of 127. The polar vibrations' mean frequency, weighted by what each adds and taken over inverse squares, is only roughly 16 cm⁻¹.", "The lowest optical vibration's kinetic energy is 69% Ge and 22% S, and the highest one's 71% S and 29% Ge.", "The stiffness against its softest strain is too small, or too uncertain, to tell whether the structure is mechanically stable."]}, "run_times": {"this_property": ["r²SCAN+rVV10 finite-difference Γ-point phonons with their ground state (16 atoms, 48 k-points): 2.2 min on 16 vCPUs (AMD EPYC).", "r²SCAN DFPT permittivity and Born charges with their ground state (16 atoms, 48 k-points, further k-points of its own for the field's response): 51 s on 16 vCPUs (AMD EPYC).", "Together these used 49 vCPU-minutes."]}}